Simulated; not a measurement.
{"formula": "C6H16Cl2P2Sn", "space_group": "P-1", "property": "band gap", "method": {"name": "HSE06, without phonons or spin–orbit coupling, but for the values that name the coupling", "program": "dft", "known_error": "In our tests on crystals of molecules or rare-gas atoms, HSE06's gap was 2 to 4.6 eV narrower than our G₀W₀'s and 3.8 narrower than one measured band gap, though 0.3 above one edge of absorption."}, "notes": ["HSE06's band edges were sought on its k-mesh, at points where the ground state's bands lie at or near their edges, and where its own levels pointed to a narrower gap. So a place that symmetry doesn't fix is usually taken from those bands, and is only rough.", "The change that spin–orbit coupling makes to the gap is from HSE06 made self-consistent with it.", "Coordinates of k are in the reciprocal axes of the conventional cell."], "values": {"band_gap_eV": 4.27, "gap_type": "indirect", "valence_top_at": "Γ", "conduction_bottom_at": "near k = (0.17, 0.17, −0.11)", "least_direct_gap_eV": 4.32, "least_direct_gap_at": "near k = (0.11, 0.11, 0)", "band_gap_with_spin_orbit_eV": 4.24, "least_direct_gap_with_spin_orbit_eV": 4.29}, "structure": {"cell": {"a": 7.326, "b": 7.757, "c": 11.011, "alpha": 74.75, "beta": 80.12, "gamma": 76.86}, "sites": [["Sn", "2i", 0.0157, 0.0495, 0.278], ["C", "2i", 0.0234, 0.4561, 0.7158], ["C", "2i", 0.2597, 0.6389, 0.5083], ["C", "2i", 0.2932, 0.7684, 1.0001], ["C", "2i", 0.3662, 0.5463, 0.7609], ["C", "2i", 0.4311, 0.0558, 0.8082], ["C", "2i", 0.4672, 0.699, 0.7595], ["P", "2i", 0.1618, 0.6332, 0.6715], ["P", "2i", 0.3059, 0.872, 0.8316], ["H", "2i", 0.0023, 0.5831, 0.1811], ["H", "2i", 0.0992, 0.3395, 0.6775], ["H", "2i", 0.1109, 0.4907, 0.3234], ["H", "2i", 0.1461, 0.6949, 0.4487], ["H", "2i", 0.2007, 0.8632, 0.0523], ["H", "2i", 0.2351, 0.6449, 0.02], ["H", "2i", 0.3126, 0.4824, 0.8576], ["H", "2i", 0.3234, 0.5004, 0.4991], ["H", "2i", 0.3454, 0.1562, 0.8585], ["H", "2i", 0.3633, 0.7276, 0.4799], ["H", "2i", 0.4352, 0.7372, 0.0285], ["H", "2i", 0.4101, 0.352, 0.1876], ["H", "2i", 0.4618, 0.4393, 0.7206], ["H", "2i", 0.434, 0.9977, 0.1533], ["H", "2i", 0.4541, 0.116, 0.7069], ["H", "2i", 0.4831, 0.2331, 0.337], ["Cl", "2i", 0.1453, 0.2733, 0.0621], ["Cl", "2i", 0.2257, 0.0976, 0.5209]], "relaxed_in": "r²SCAN+rVV10", "starting_structure": "a measured one from the Crystallography Open Database"}, "ground_state": {"method": "r²SCAN+rVV10", "program": "dft", "energy_above_hull_meV_per_atom": 18, "band_gap_eV": 3.65, "band_gap_with_spin_orbit_eV": 3.62, "magnetic_order": "none"}, "notes_on_the_results": {"notes": ["At their nearest, the two edges' k-points lie 0.21 Å⁻¹ apart."]}, "run_times": {"this_property": ["HSE06 single point with band energies, 2 runs (54 atoms): 21 s (12 k-points, bands at 9 k-points) and 50 s (8 k-points, bands at 3 k-points) on 16 vCPUs.", "HSE06+SOC single point with band energies (54 atoms, 8 k-points, bands at 3 k-points): 3.2 min on 32 vCPUs (Intel Xeon).", "Together these used 2.0 vCPU-hours."]}}